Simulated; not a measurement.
{"material": "amorphous SiO₂/largely crystalline HfO₂ with an oxide layer of 50% C and 50% Ca", "family": "dipole layers between amorphous silica and largely crystalline hafnia", "design": {"dopant": "C", "codopant": "Ca", "share": 50}, "added_cations_1e14_per_cm2": {"C": 3.63, "Ca": 3.63}, "method": "Learned potentials made this structure. NEP89 quenched the two films, and PET-MAD relaxed them, and then, with every mass set to 25 u, melted the middle of the stack at 5000 K, held it at 3200 K for 4.5 ps, cooled it to 1400 K in 9 ps and then to 100 K, and relaxed it. r²SCAN at 500 eV (PAW, Γ point, dipole correction) then relaxed it for up to 12 steps, towards 0.12 eV/Å. Atoms tagged 0 stayed where the potentials put them, and those tagged 2 moved as one body. The undoped stacks' and crystalline oxides' values were calculated beforehand in the DFT code, with the same PAW files. A threshold shift is the vacuum step of a blank, which is the same stack with a layer of HfO₂, less this stack's. In trials with C alone, no chain of bonds joined the silica to the hafnia in 12 of 16 cells. The shift of such a cell is that of two separate faces with the oxide between them, and not of a bonded gate stack. About half of the carbon was free CO₂.", "check_against_measurements": "This method missed its check: for six elements, differences between mean shifts were 0.32 V off, where 0.25 was allowed and predicting no change gives 0.44. That supports a large change's direction, and not its size. The other quantities are unchecked. No measured shift was compared for C. No measured shift was compared for Ca.", "limits": "There is no silicon channel, gate metal or fixed charge, and the layer was put at the interface by hand. The potentials have no explicit long-range electrostatics. PET-MAD's energies favour large dipoles more than r²SCAN's do, so it probably exaggerates differences between layers. The slab's free faces can set its gap. The melt's height is fixed by an assumed volume for each oxide, which the added thickness mostly repeats.", "note": "This is one small glass. Its step scatters from glass to glass by 0.6 to 1.2 V, depending on the layer, so only the mean of many is a prediction. A state's shares are as the DFT code divides it among the atoms, and another division would give other shares.", "zero_of_the_shifts": "The blank only adds HfO₂ to HfO₂, which should shift nothing, yet its vacuum step lies 0.26 ± 0.05 V from that of the stack with no layer, for an unknown cause. So the zero of these shifts is unsure by about that much, and those from the blank were mostly more negative than the measured ones.", "threshold_shift_of_all_cells_V": {"mean": -0.777, "standard_error": 0.092, "cells": 124, "mean_from_the_stack_with_no_layer": -0.517}, "r2SCAN": {"vacuum_step_hafnia_less_silica_eV": -0.296, "slab_gap_eV": 4.094, "highest_filled_state_shares": {"Si": 0.0, "O": 0.95, "Hf": 0.05, "C": 0.0, "Ca": 0.0}, "lowest_empty_state_shares": {"Si": 0.34, "O": 0.64, "Hf": 0.01, "C": 0.01, "Ca": 0.01}, "threshold_shift_V": -1.725, "largest_force_left_eV_per_angstrom": 0.062, "dopants": {"C": {"effective_coordination_number": 2.7, "oxygen_bond_angstrom": 1.25, "share_of_its_oxygens_on_Si": 0.09, "share_of_its_oxygens_on_Hf": 0.55}, "Ca": {"effective_coordination_number": 5.43, "oxygen_bond_angstrom": 2.328, "share_of_its_oxygens_on_Si": 0.44, "share_of_its_oxygens_on_Hf": 0.5}}, "Si_O_Si_bridges": 43, "oxygens_on_one_Si": 9, "O_O_bonds": 0}, "structure_from_the_learned_potentials": {"cell_angstrom": [10.5, 10.5, 30.0], "elements": "Si O Si O Si O Si Si O O O Si O Si O O O Si O O O O Si O Si O O O O Si O O O O O O Si Si Si Si Si O O O O O Si O O O O O O O O O Si O O O Si Si O O O Si O Si O O Si Si O O Hf Hf O O Hf O Hf O O O O Hf Hf O Hf O Hf O O Hf O O O O O Hf O Hf O O O O Hf O O O O Hf O O Hf O O Hf Hf O O Hf O Hf Hf O Hf O O O Hf O O O Hf O O O O O O Hf Hf O C C O O C C O Ca O O O Ca O O Ca Ca O O O O", "tags": "01010000111111011111110110011001001011101000011110000010000101001101001012122112212112211222111221112121111122121111221112221212122122122212122211111111111111111111", "positions_angstrom": [[3.743, 9.258, 7.573], [5.206, 3.456, 11.334], [0.996, 9.025, 6.731], [0.968, 2.148, 11.039], [5.669, 6.847, 7.739], [3.729, 0.395, 7.786], [1.188, 6.043, 6.412], [9.689, 3.949, 6.18], [7.618, 9.172, 13.122], [2.013, 0.632, 13.078], [7.176, 3.937, 13.032], [8.712, 0.901, 9.548], [1.304, 7.675, 10.655], [1.445, 3.701, 10.98], [6.398, 7.084, 9.164], [8.274, 6.585, 13.169], [3.302, 5.753, 14.134], [7.105, 5.533, 12.753], [0.269, 4.568, 10.24], [8.928, 0.348, 10.938], [5.766, 6.015, 13.647], [1.933, 3.996, 12.51], [3.985, 4.706, 6.533], [5.832, 1.439, 12.993], [1.775, 5.107, 13.706], [5.349, 4.508, 5.608], [6.988, 3.467, 7.441], [3.499, 1.483, 11.047], [1.08, 4.638, 15.016], [10.188, 5.199, 8.846], [9.614, 4.097, 7.808], [5.701, 9.698, 14.81], [8.946, 6.193, 9.131], [3.477, 3.138, 6.772], [5.741, 10.024, 10.085], [4.702, 2.614, 8.853], [4.741, 5.059, 14.583], [8.568, 8.062, 12.486], [4.09, 2.839, 10.341], [4.295, 1.884, 7.469], [5.846, 2.979, 12.777], [2.595, 9.152, 6.424], [4.532, 5.652, 7.784], [8.241, 4.316, 5.475], [0.747, 9.041, 8.342], [2.811, 3.831, 10.099], [1.012, 7.659, 12.258], [8.222, 7.948, 10.902], [10.138, 8.444, 12.69], [8.18, 1.117, 6.437], [0.695, 7.567, 6.065], [9.844, 1.242, 8.446], [0.072, 10.287, 6.243], [0.232, 5.026, 5.594], [1.699, 10.183, 10.558], [2.716, 5.594, 6.008], [6.854, 4.629, 6.29], [5.634, 1.477, 6.656], [7.288, 1.22, 8.848], [4.784, 3.546, 13.989], [9.772, 1.103, 6.795], [7.293, 9.75, 14.602], [5.046, 8.304, 7.236], [3.22, 8.6, 8.966], [7.066, 5.64, 11.128], [7.688, 6.679, 10.05], [6.85, 6.189, 6.8], [1.733, 8.878, 9.634], [0.929, 5.877, 8.023], [10.278, 2.436, 5.996], [1.997, 0.964, 11.502], [7.044, 1.832, 7.352], [5.101, 5.124, 16.161], [2.991, 3.124, 22.512], [3.338, 3.172, 20.193], [1.742, 6.616, 24.098], [5.846, 4.87, 24.522], [0.784, 8.708, 16.305], [2.996, 10.3, 20.35], [0.596, 4.867, 24.525], [1.743, 3.118, 24.098], [4.294, 1.416, 20.701], [8.241, 3.118, 22.513], [9.649, 1.411, 20.877], [9.658, 3.379, 18.513], [9.654, 8.366, 22.994], [6.993, 3.118, 24.099], [3.802, 8.254, 20.839], [0.125, 3.128, 20.378], [0.598, 8.367, 24.519], [4.405, 8.37, 22.994], [5.52, 10.12, 22.709], [4.13, 4.864, 20.958], [5.67, 5.115, 18.152], [9.317, 9.887, 18.515], [0.598, 1.369, 24.521], [8.24, 6.621, 22.512], [1.75, 1.837, 20.37], [5.926, 7.827, 17.591], [1.296, 9.658, 14.604], [3.039, 4.872, 24.471], [5.41, 7.924, 19.528], [0.268, 6.615, 22.709], [2.669, 2.867, 18.06], [4.607, 9.9, 19.142], [1.317, 7.115, 19.279], [8.576, 10.224, 20.407], [9.554, 8.364, 20.905], [0.27, 3.119, 22.708], [2.989, 10.118, 22.511], [4.128, 6.338, 18.868], [9.655, 4.866, 22.995], [1.709, 4.468, 20.161], [6.651, 6.143, 19.678], [7.757, 8.81, 17.604], [1.698, 9.848, 19.018], [8.29, 1.372, 24.47], [1.741, 10.117, 24.096], [0.41, 8.546, 18.23], [2.538, 2.048, 16.014], [2.1, 8.401, 13.184], [9.655, 1.369, 22.995], [5.847, 1.368, 24.524], [6.991, 6.619, 24.097], [5.87, 1.281, 18.976], [3.04, 8.368, 24.469], [2.705, 6.321, 20.376], [3.039, 1.37, 24.464], [6.658, 10.498, 17.645], [8.287, 4.87, 24.467], [4.405, 4.87, 22.995], [9.553, 4.93, 20.825], [8.29, 8.369, 24.471], [8.239, 10.12, 22.513], [8.577, 6.672, 20.214], [5.519, 3.119, 22.71], [2.99, 6.619, 22.512], [5.848, 8.371, 24.521], [7.247, 8.604, 19.889], [0.266, 10.118, 22.709], [4.236, 1.435, 17.295], [4.407, 1.368, 22.993], [6.993, 10.119, 24.1], [5.519, 6.621, 22.707], [9.167, 1.114, 15.12], [5.304, 9.351, 10.906], [5.159, 3.374, 18.936], [7.734, 2.277, 18.498], [8.328, 3.356, 18.31], [3.153, 2.116, 17.124], [9.36, 2.148, 15.769], [0.615, 3.3, 16.547], [8.074, 8.821, 15.679], [6.915, 0.74, 20.463], [4.843, 8.654, 11.716], [4.622, 9.66, 16.85], [10.118, 0.354, 14.71], [7.92, 0.785, 14.813], [4.019, 1.184, 14.268], [4.247, 8.116, 13.91], [0.921, 6.184, 12.832], [3.121, 9.749, 15.213], [9.101, 7.29, 18.354], [7.742, 4.426, 17.931]]}, "structure_after_r2SCAN": {"cell_angstrom": [10.5, 10.5, 30.0], "elements": "Si O Si O Si O Si Si O O O Si O Si O O O Si O O O O Si O Si O O O O Si O O O O O O Si Si Si Si Si O O O O O Si O O O O O O O O O Si O O O Si Si O O O Si O Si O O Si Si O O Hf Hf O O Hf O Hf O O O O Hf Hf O Hf O Hf O O Hf O O O O O Hf O Hf O O O O Hf O O O O Hf O O Hf O O Hf Hf O O Hf O Hf Hf O Hf O O O Hf O O O Hf O O O O O O Hf Hf O C C O O C C O Ca O O O Ca O O Ca Ca O O O O", "tags": "01010000111111011111110110011001001011101000011110000010000101001101001012122112212112211222111221112121111122121111221112221212122122122212122211111111111111111111", "positions_angstrom": [[3.743, 9.258, 7.573], [5.246, 3.545, 11.267], [0.996, 9.025, 6.731], [0.973, 2.176, 10.882], [5.669, 6.847, 7.739], [3.729, 0.395, 7.786], [1.188, 6.043, 6.412], [9.689, 3.949, 6.18], [7.534, 9.324, 12.919], [1.924, 0.685, 12.968], [7.176, 4.022, 13.037], [8.714, 0.932, 9.558], [1.236, 7.698, 10.597], [1.435, 3.728, 10.948], [6.398, 7.084, 9.164], [8.189, 6.722, 13.154], [3.215, 5.788, 13.957], [7.081, 5.612, 12.73], [0.256, 4.593, 10.232], [8.955, 0.425, 10.957], [5.681, 6.079, 13.508], [1.823, 3.976, 12.506], [3.985, 4.706, 6.533], [5.858, 1.51, 12.868], [1.672, 5.161, 13.629], [5.349, 4.508, 5.608], [6.988, 3.467, 7.441], [3.501, 1.563, 11.054], [0.979, 4.828, 14.973], [10.188, 5.199, 8.846], [9.614, 4.097, 7.808], [5.568, 9.833, 14.583], [8.946, 6.193, 9.131], [3.477, 3.138, 6.772], [5.707, 10.002, 9.961], [4.702, 2.614, 8.853], [4.649, 5.12, 14.429], [8.51, 8.168, 12.426], [4.1, 2.908, 10.333], [4.295, 1.884, 7.469], [5.869, 3.054, 12.718], [2.595, 9.152, 6.424], [4.532, 5.652, 7.784], [8.241, 4.316, 5.475], [0.747, 9.041, 8.342], [2.828, 3.913, 10.114], [0.939, 7.682, 12.194], [8.237, 7.992, 10.835], [10.094, 8.512, 12.652], [8.18, 1.117, 6.437], [0.695, 7.567, 6.065], [9.844, 1.242, 8.446], [0.072, 10.287, 6.243], [0.232, 5.026, 5.594], [1.75, 10.22, 10.479], [2.716, 5.594, 6.008], [6.854, 4.629, 6.29], [5.634, 1.477, 6.656], [7.288, 1.22, 8.848], [4.751, 3.599, 13.876], [9.772, 1.103, 6.795], [7.164, 9.913, 14.39], [5.046, 8.304, 7.236], [3.22, 8.6, 8.966], [7.108, 5.658, 11.107], [7.702, 6.7, 10.032], [6.85, 6.189, 6.8], [1.735, 8.886, 9.617], [0.929, 5.877, 8.023], [10.278, 2.436, 5.996], [1.981, 1.014, 11.41], [7.044, 1.832, 7.352], [4.977, 5.264, 15.99], [2.809, 3.317, 22.235], [3.181, 3.341, 19.922], [1.56, 6.809, 23.821], [5.663, 5.064, 24.245], [0.629, 8.763, 16.09], [2.821, 10.49, 20.078], [0.413, 5.06, 24.248], [1.56, 3.311, 23.821], [4.134, 1.595, 20.428], [8.058, 3.311, 22.235], [9.487, 1.598, 20.601], [9.496, 3.536, 18.267], [9.472, 8.559, 22.717], [6.81, 3.312, 23.822], [3.632, 8.443, 20.57], [-0.031, 3.316, 20.13], [0.416, 8.56, 24.242], [4.222, 8.563, 22.717], [5.337, 10.313, 22.432], [3.967, 5.04, 20.677], [5.528, 5.29, 17.979], [9.168, 10.056, 18.249], [0.415, 1.562, 24.244], [8.057, 6.814, 22.235], [1.59, 2.0, 20.096], [5.779, 7.985, 17.359], [1.168, 9.733, 14.436], [2.856, 5.065, 24.193], [5.255, 8.114, 19.293], [0.086, 6.808, 22.432], [2.558, 2.967, 17.776], [4.454, 10.094, 18.891], [1.132, 7.267, 19.057], [8.42, 10.418, 20.135], [9.411, 8.556, 20.625], [0.088, 3.312, 22.431], [2.806, 10.311, 22.234], [3.972, 6.54, 18.62], [9.473, 5.06, 22.718], [1.557, 4.635, 19.845], [6.478, 6.33, 19.487], [7.612, 8.967, 17.365], [1.564, 10.008, 18.718], [8.107, 1.565, 24.193], [1.559, 10.31, 23.818], [0.244, 8.684, 18.011], [2.434, 2.215, 15.702], [2.05, 8.419, 13.077], [9.473, 1.562, 22.717], [5.664, 1.562, 24.247], [6.808, 6.812, 23.82], [5.723, 1.459, 18.698], [2.857, 8.562, 24.192], [2.549, 6.494, 20.114], [2.857, 1.563, 24.186], [6.512, 10.651, 17.384], [8.104, 5.063, 24.19], [4.222, 5.063, 22.718], [9.398, 5.119, 20.558], [8.108, 8.562, 24.193], [8.057, 10.313, 22.236], [8.412, 6.857, 19.969], [5.336, 3.312, 22.433], [2.807, 6.812, 22.235], [5.665, 8.564, 24.244], [7.096, 8.787, 19.638], [0.084, 10.311, 22.431], [4.162, 1.61, 16.945], [4.225, 1.562, 22.716], [6.811, 10.312, 23.822], [5.336, 6.814, 22.43], [9.065, 1.256, 14.918], [5.267, 9.381, 10.819], [5.006, 3.543, 18.698], [7.564, 2.456, 18.15], [8.172, 3.538, 18.047], [3.059, 2.268, 16.809], [9.268, 2.336, 15.486], [0.506, 3.393, 16.406], [7.932, 8.95, 15.439], [6.767, 0.939, 20.177], [4.795, 8.721, 11.658], [4.492, 9.803, 16.65], [10.0, 0.447, 14.576], [7.814, 0.928, 14.63], [3.975, 1.222, 14.086], [4.148, 8.162, 13.84], [0.812, 6.192, 12.702], [2.984, 9.825, 15.063], [8.928, 7.452, 18.105], [7.604, 4.641, 17.741]]}, "run_times": ["melt and quench of 2 cells with the learned potential PET-MAD, 64 runs (164 atoms): 2,156 to 4,932 s each on 4 vCPUs (AMD EPYC, Intel Xeon).", "r²SCAN relaxation, 125 runs (164 atoms): 141 to 1,114 s each on 16 vCPUs (AMD EPYC, Intel Xeon).", "HSE06 single point, 4 runs (164 atoms): 451 to 696 s each on 16 vCPUs (AMD EPYC)."]}